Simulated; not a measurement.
{"step": "Ir(CO)2* → Ir(CO)* + CO*", "face": "Ir(111)", "about": "Part of a network of reactions for the thermal atomic layer deposition of Ir on itself. The slab was cut from the crystal at rev-vdW-DF2's lattice (a = 3.859 Å), and is 11.1 Å thick, with its lowest 67% of atoms held. In rev-vdW-DF2's tests of this slab with Cl, CO and an adatom, a finer k-mesh than the energies' moved an energy of adsorption by up to 0.02 eV (1.0%), a wider cell (where the site was the same) by 0.05 eV (2.3%), and more held layers by 0.06 eV (2.9%), where the percentages are of those energies' mean size.", "method": "Plane-wave PAW DFT in our DFT code. rev-vdW-DF2 made the structures and vibrations, from starts that learned potentials proposed, and r²SCAN+rVV10, optB88-vdW and RPBE are single points on those structures. optB88-vdW is close kin to rev-vdW-DF2, so their agreement shows little, and RPBE has no dispersion, so it binds large fragments too weakly. A star marks what is adsorbed. Each fragment is alone in its cell on a clean face, where a film that grows is crowded and rough. Energies are electronic, with no zero-point energy unless they say so. The slab is Ir96, with its lowest 64 atoms held, in a cell of 1.03 nm² by 30 Å, with a dipole correction. Its k-mesh is 2×2 shifted for structures and 3×3 shifted for energies, which are extrapolated from a Gaussian smearing of 0.2 eV. Each energy had a search for lower electronic states. rev-vdW-DF2's also tested for a magnet, and the other methods have spin only where it found one. Wavenumbers are with the slab held still, so by the reduced mass the stretch of a bond to one of its atoms is too low, by up to about half where that atom is much the lighter. Reactants and products are each at their lowest found, and apart, from runs that aren't among those timed here. Atoms count as bonded within 1.22 times the sum of their covalent radii plus 0.1 Å, and hollows of different stacking aren't told apart.", "search": "The learned potential PET-MAD began 18 scans and 40 guesses with the bonds half made, and refined the lowest, which it also tried at 24 other places. Another learned potential climbed from 32 copies of the lowest tops. DFT tried 4 of the lowest paths, and a lower one may exist. Moves between sites and conformers are taken to be faster than the step. One calculator jumped between all these structures, which is the likely cause of any warning on its trajectory's energy.", "known_errors": ["Against 15 barriers of small molecules on Ru, Rh, Ir and NiAl, derived from measurements (three are those of functionals that match molecular beams, one of them RPBE), the mean absolute error was 0.41 eV (46% of the mean size) in rev-vdW-DF2, 0.50 (55%) in r²SCAN+rVV10, 0.35 (39%) in optB88-vdW and 0.16 (18%) in RPBE. On average rev-vdW-DF2 put the 7 from the gas 0.56 eV (77%) too low, the 5 splittings on the surface 0.29 eV (31%) too low and the 3 recombinations 0.28 eV (22%) too high. In rev-vdW-DF2, 29 differences between them of over 0.2 eV (0.87 on average) were 58% off, and 86% had the right sign. So rev-vdW-DF2 missed our pass mark (0.2 eV and 25%, with differences under 50% off and 85% right in sign). RPBE met it. Trends between faces are barely tested. No measured case had a halogen, a precursor or a large ligand, or was on Mo or a silicide.", "In all 26 whole reactions that were checked against tabulated enthalpies (of metal halides, carbonyls and RuO₄), all four methods put the way from the gaseous precursor to the film too far uphill, by a mean 1.6 to 1.9 eV a molecule (47% to 57% of the mean size). Their spread doesn't show this error, and how it's shared among the steps is unknown.", "A random 162 steps were searched again on PET-MAD alone, about three times as hard and from another seed. In rev-vdW-DF2 its top was over 0.1 eV lower (about 14% of a typical barrier) in 24, and that much higher in 11. Only 10 of the lower ones were converged saddles that lead to the products, and those were at most 0.5 eV lower.", "As a test of the program alone, VASP made r²SCAN+rVV10 single points on the same structures for 1099 steps of smaller fragments without spin. Its barriers differed from our DFT code's by a mean 0.004 eV (0.6% of their mean size), and by at most 0.03."], "outcome": "The top is a saddle that was converged on DFT's forces, with a negative curvature along its mode. DFT relaxations from its two sides gave the structures before and after it. Those could stop at 0.05 eV/Å, so either may be a shelf and no true minimum.", "top_above_the_reactants_eV": {"rev-vdW-DF2": 0.29, "r²SCAN+rVV10": 0.22, "optB88-vdW": 0.3, "RPBE": 0.43, "range": "0.21 eV, 68% of their mean size (0.08 eV without RPBE)"}, "reaction_energy_eV": {"rev-vdW-DF2": -0.04, "r²SCAN+rVV10": -0.11, "optB88-vdW": -0.03, "RPBE": 0.04, "range": "0.15 eV, of values near zero (0.08 eV without RPBE)", "signs": "differ, but only by RPBE's"}, "rates": {"about": "By transition-state theory, at kT/h over the highest in free energy of the top and the two sides, with no tunnelling, diffusion or count of equivalent paths. Where two fragments meet, a constant is per site, and is to be multiplied by both coverages. The adsorbate's atoms vibrate harmonically on a rigid slab, with imaginary modes and those under 50 cm⁻¹ raised to that, which understates the entropy of what is loosely bound.", "°C": [200, 300, 400], "forward": {"rev-vdW-DF2_zero_point_change_to_the_top_eV": -0.02, "rev-vdW-DF2_prefactor_over_the_top_at_300_°C_per_s": "1.8e+12", "log10_rate_constant_per_s": {"rev-vdW-DF2": [9.3, 9.8, 10.2], "r²SCAN+rVV10": [10.0, 10.4, 10.7], "optB88-vdW": [9.2, 9.7, 10.1], "RPBE": [7.8, 8.6, 9.2], "range": [2.2, 1.8, 1.5], "range_without_RPBE": [0.8, 0.7, 0.6]}}, "backward": {"rev-vdW-DF2_zero_point_change_to_the_top_eV": -0.01, "rev-vdW-DF2_prefactor_over_the_top_at_300_°C_per_s": "2.0e+12", "log10_rate_constant_per_s": {"rev-vdW-DF2": [8.9, 9.5, 9.9], "r²SCAN+rVV10": [8.9, 9.5, 9.9], "optB88-vdW": [8.9, 9.5, 9.9], "RPBE": [8.2, 9.0, 9.5], "range": [0.7, 0.5, 0.4], "range_without_RPBE": [0.0, 0.0, 0.0]}}}, "in_rev-vdW-DF2": {"apart": {"Ir(CO)2*": "Ir to 3 Ir", "Ir(CO)*": "Ir to 3 Ir", "CO*": "C to 1 Ir"}, "along_the_path": {"before": {"eV_against_the_top_on_the_structures_mesh": -0.23, "parting_Ir1–C2_Å": 1.99, "bonded": "Ir to 3 Ir; C to 1 Ir"}, "top": {"eV_against_the_top_on_the_structures_mesh": 0.0, "parting_Ir1–C2_Å": 2.98, "bonded": "Ir to 3 Ir; C to 1 Ir"}, "after": {"eV_against_the_top_on_the_structures_mesh": -0.22, "parting_Ir1–C2_Å": 3.38, "bonded": "Ir to 3 Ir; C to 1 Ir"}}, "at_the_top": {"bonds_to_the_slab_Å": {"Ir1–Ir(s)": [2.49, 2.51, 2.79], "C2–Ir(s)": [1.84]}, "own_bonds_Å": {"C2–O3": 1.16, "Ir1–C4": 1.84, "C4–O5": 1.16}, "bader_charge_e": -0.13, "bader_charges_e": {"Ir1": 0.17, "C2": 0.93, "O3": -1.09, "C4": 0.93, "O5": -1.07}, "work_function_eV": {"clean": 5.75, "with_it": 5.74}, "d_band_centre_of_the_bonded_atoms_when_clean_eV": -2.13, "largest_move_of_a_slab_atom_Å": 0.32, "wavenumbers_cm-1": "18i 26 49 54 73 104 135 371 383 409 448 496 522 1964 1981", "structure_Å": "Ir1 0.00 0.00 2.00; C2 -2.57 -1.50 2.14; O3 -2.76 -1.61 3.28; C4 1.14 0.78 3.21; O5 1.91 1.31 3.90; Ir(s) 0.50 -1.47 0.02; Ir(s) -1.02 1.13 0.02; Ir(s) 1.74 0.98 0.04; Ir(s) -2.32 -1.36 0.32"}}, "run_times": ["a search for a fragment's poses with the learned potential PET-MAD (101 atoms): 782 s on 16 vCPUs (AMD EPYC).", "a search for a step's saddles with the learned potential PET-MAD (101 atoms): 1,330 s on 16 vCPUs (AMD EPYC).", "rev-vdW-DF2 search for a saddle and its ends in our DFT code, with the learned potential PET-MAD choosing the steps, 2 runs (101 atoms): 1,016 to 2,283 s each on 16 vCPUs (AMD EPYC).", "rev-vdW-DF2 relaxation of a slab in our DFT code (96 atoms): 58 s on 16 vCPUs (AMD EPYC).", "rev-vdW-DF2 single point on a slab in our DFT code, with a search for lower electronic states, 3 runs (96 to 101 atoms): 37 to 785 s each on 16 vCPUs (AMD EPYC).", "r²SCAN+rVV10 single point on a slab in our DFT code, with a search for lower electronic states, 2 runs (96 to 101 atoms): 276 to 391 s each on 16 vCPUs (AMD EPYC).", "optB88-vdW single point on a slab in our DFT code, with a search for lower electronic states, 2 runs (96 to 101 atoms): 70 to 95 s each on 16 vCPUs (AMD EPYC).", "RPBE single point on a slab in our DFT code, with a search for lower electronic states, 2 runs (96 to 101 atoms): 52 to 86 s each on 16 vCPUs (AMD EPYC).", "searches for saddles and their ends with a learned potential, and not DFT (101 atoms): 10 s on one shared H100.", "rev-vdW-DF2 force constants of an adsorbate by finite differences in our DFT code (101 atoms): 919 s on 16 vCPUs (AMD EPYC)."]}